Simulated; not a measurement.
{"formula": "In4Se3S", "space_group": "P6_3mc", "property": "core-level shift in X-ray photoemission", "of": {"line": "Se 3d", "reference": "2H-NbSe₂, in space group 194"}, "method": {"name": "r²SCAN without spin–orbit coupling, with a core electron taken out of one atom in a supercell of 144 atoms, and the valence electrons relaxed (ΔSCF). Our own script subtracts the reference crystal's result", "program": "VASP 6.6.1, with our DFT code and pydefect 0.10.1 for a charged supercell's images", "known_error": "In our tests on 31 lines of mostly covalent crystals with a gap and no oxygen or halogen, it missed the measured shifts by 0.3 eV on average, usually too high, and by about 0.9 in diamond, AlN and ZnS, while in ionic oxides most shifts were about 1 eV too high."}, "notes": ["The hole leaves the supercell charged. The screening part includes a correction of +0.06 eV for its periodic images, with the electrons' permittivity of 6.6 to 7.1 that our DFT code gives in r²SCAN.", "Counted from the valence band's top, as the known error's measurements of such crystals are too, a shift tells as much of that top as of the atom's charge. Counted from the Fermi level, as most spectra are, the line would lie higher by up to that top's real distance from the conduction band. The top is r²SCAN's, whose error differs between kinds of state, so a small shift between two crystals with unlike tops may be the functional's.", "The sites of Se are numbered as the structure lists them, and a value without a site is the mean over its atoms.", "A positive shift is a higher binding energy than the reference's. The initial-state part is from the level's depth in the ground state, and the screening part is positive where the hole is screened less well than in the reference. Satellites, vibrations and surfaces are left out.", "The level's depth is from the crystal's own cell, and the screening part from two runs of the supercell with the same settings, with the hole and without. There the hole's atom is a species of its own, and the others may have softer PAW files.", "The reference was calculated at its measured structure."], "caution": "The crystal's structure or ground state is in some doubt; see the notes after the results.", "values": {"binding_energy_from_the_valence_band_top_eV": 53.74, "binding_energy_shift_eV": 0.64, "initial_state_part_eV": 0.1, "screening_part_eV": 0.54, "binding_energy_from_the_valence_band_top_by_site_eV": {"Se1": 53.73, "Se2": 53.72, "Se3": 53.78}, "binding_energy_shift_by_site_eV": {"Se1": 0.63, "Se2": 0.62, "Se3": 0.68}, "initial_state_part_by_site_eV": {"Se1": 0.08, "Se2": 0.09, "Se3": 0.13}, "screening_part_by_site_eV": {"Se1": 0.55, "Se2": 0.53, "Se3": 0.55}, "counted_from": "the valence band's top", "reference_counted_from": "the Fermi level"}, "structure": {"cell": {"a": 3.981, "c": 33.458}, "sites": [["In", "2a", 0, 0, 0], ["In", "2a", 0, 0, 0.0834], ["In", "2b", "1/3", "2/3", 0.2467], ["In", "2b", "1/3", "2/3", 0.3299], ["Se", "2a", 0, 0, 0.2083], ["Se", "2a", 0, 0, 0.3684], ["Se", "2b", "1/3", "2/3", 0.9615], ["S", "2b", "1/3", "2/3", 0.1164]], "relaxed_in": "r²SCAN+rVV10", "starting_structure": "a calculated one, made by putting other elements into a structure from the Materials Project or the Crystallography Open Database and relaxing it with the learned potential PET-OMat"}, "ground_state": {"method": "r²SCAN+rVV10", "program": "our DFT code", "energy_above_hull_meV_per_atom": 8, "magnetic_order": "none"}, "notes_on_the_results": {"notes": ["The remaining notes are on the crystal's structure and ground state.", "At its size, the gap in r²SCAN+rVV10 is typically 20 to 40% too narrow, by our tests, and can be under half the real one."]}, "run_times": {"this_property": ["Our DFT code, r²SCAN DFPT permittivity and Born charges with their ground state (16 atoms, 162 k-points, 162-point k-mesh for the density and further k-points of its own for the field's response): 72 s on 16 vCPUs (AMD EPYC).", "pydefect, image-charge correction: 2 s on 4 vCPUs (AMD EPYC).", "Its runs, timed or not, include those on its reference."]}}